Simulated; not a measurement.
{"formula": "ZrS2", "space_group": "P-3m1", "property": "the band gap in LAK, TASK, mTASK or HLE17, semilocal stand-ins for a hybrid", "method": {"name": "a meta-GGA made for gaps, starting from the crystal as relaxed in r²SCAN+rVV10", "program": "VASP 6.6.1", "settings": {"functional": "mTASK"}, "run_in": "mTASK", "in_general": "Each meta-GGA is self-consistent on the ground state's structure and magnetic order, without spin–orbit coupling. Against measured gaps, our mean signed errors for s–p semiconductors and for insulators over 4.5 eV were: TASK +0.1 and −0.5 eV, mTASK +0.4 and +0.5, LAK −0.2 and −2.4, HLE17 −0.3 and −1.7, and r²SCAN −0.6 and −2.5. All were low for oxides with empty d shells, and TASK averaged −0.7 in oxides and fluorides. VASP gives the levels, and our own scripts find the band edges. Any check in GPAW calls Libxc through a wrapper of our own for LAK and HLE17, and makes some of its PAW files afresh."}, "structure": {"cell": {"a": 3.674, "c": 5.86}, "sites": [["Zr", "1a", 0, 0, 0], ["S", "2d", "1/3", "2/3", 0.2462]], "relaxed_in": "r²SCAN+rVV10", "starting_structure": "a calculated one from the Materials Project"}, "values": {"band_gap_in_mTASK_in_eV": 1.84, "excess_of_the_least_direct_gap_over_the_band_gap_in_mTASK_in_eV": 0.6}, "notes_on_the_results": {"notes": ["Band gap in mTASK, by VASP, on the structure that r²SCAN+rVV10 gave: 1.84 eV, indirect, from a point near k = (0.06, 0.03, 0) to L. The least direct gap is 2.44 eV, at Γ. Here k is in the reciprocal axes of the conventional cell.", "Band gap in r²SCAN+rVV10 itself, by our DFT code in the ground state: 1.16 eV, indirect, from a point near k = (0.06, 0.03, 0) to L."]}, "run_times": {"this_calculation": ["VASP, mTASK ground state and band-edge search (3 atoms, 144 k-points): 51 s on 16 vCPUs (AMD EPYC)."]}}